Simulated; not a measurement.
{"formula": "Y4AgAu2", "space_group": "R-3m", "property": "Bader charges", "method": {"name": "r²SCAN, with Bader's analysis of the density", "program": "our DFT code", "known_error": "In our tests on over 100 crystals, our DFT code's and VASP's mean charges of an element differed by 0.01 e in the median, and by about 0.3 e at most, in perchlorates, where our DFT code's match a calculation with all the electrons."}, "notes": ["Sites are numbered by element in the order of the structure's list, and are given only where an element's atoms differ by 0.05 e or more.", "A Bader charge is not an oxidation state: in a salt it's usually smaller, and in an alloy it also counts how the atoms share the space.", "Our own script averages the atoms' charges, and gives any maximum of the density on a bond between two like atoms of a non-metal or metalloid to those atoms.", "Electrons between the atoms, as in an electride, count as an atom's unless the density has a maximum there.", "The values leave out spin–orbit coupling."], "structure": {"cell": {"a": 5.04, "c": 24.556}, "sites": [["Y", "6c", 0, 0, 0.1265], ["Y", "6c", 0, 0, 0.3774], ["Ag", "3a", 0, 0, 0], ["Au", "6c", 0, 0, 0.2474]], "relaxed_in": "r²SCAN", "starting_structure": "a calculated one from the Alexandria database"}, "values": {"mean_charges_e": {"Y": 1.6, "Ag": -1.34, "Au": -2.52}, "charges_of_unlike_sites_e": {"Y1": 1.56, "Y2": 1.63}, "mean_basin_volumes_Å3": {"Y": 18.1, "Ag": 27.5, "Au": 40.1}}, "ground_state": {"method": "r²SCAN", "program": "our DFT code", "energy_above_hull_meV_per_atom": 94, "magnetic_order": "none"}, "run_times": {"this_property": ["Our DFT code, r²SCAN single point with Bader charges (7 atoms, 500 k-points): 16 s on 4 vCPUs (Intel Xeon)."]}}